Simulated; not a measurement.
{"formula": "Sr2CaPd4Sn3", "space_group": "P-4m2", "property": "orbital make-up of the electronic states", "method": {"name": "r²SCAN, with Löwdin's projections of the states", "program": "our DFT code", "known_error": "In our tests on 61 crystals, our DFT code and VASP agreed within 0.05 eV on a centre and 1 point on a share nine times in ten, but another choice of orbitals often changes a share by 10 to 60% of itself, and typically moves a centre by 0.1 eV, or by 0.3 for an early metal's d and 0.7 for a metal's p."}, "notes": ["Our DFT code projects the states on free atoms' orbitals, made orthogonal by Löwdin's method, and our own script averages over energy, so counts and shares are approximate.", "A shell's centre is the mean energy of the middle 80% of its filled states, over all its element's atoms, and its marks are the means around their 10% and 90% points. Its count includes its share of the bonds, so a formally empty shell has one too.", "Energies are from the Fermi level, and states are counted down to −12 eV, or −17 for Sn 5s and Sn 5p. A shell may have gaps between its marks, so its centre is a mean and needn't be a level. Weight in a distant band can pull a mark far out, and the centre too.", "Densities of states are of both spins, and are converged to about 5%, except beside narrow peaks and in dips. Those at the Fermi level are averaged over about 0.1 eV, so beside a steep edge they take in its tail.", "The rest of the states lies in shells that aren't named, such as most elements' outer s, or in no orbital, as between the atoms. Most metals' empty p shells aren't projected on, so their neighbours' counts and shares take in part of that weight.", "The empty d shells of Sr and Ca are projected on for the shares, and not for the counts.", "The d shells of Sr and Ca are wide enough to take in part of the neighbours' states, so their weight at the Fermi level can be too high.", "These states are calculated without spin–orbit coupling, which would split Sn 5p."], "values": {"filled_shells": {"Pd 4d": {"electrons_per_atom": 9.5, "centre_eV": -3.12, "lower_mark_eV": -4.1, "upper_mark_eV": -2.1}, "Sn 5s": {"electrons_per_atom": 1.5, "centre_eV": -7.51, "lower_mark_eV": -8.6, "upper_mark_eV": -2.5}, "Sn 5p": {"electrons_per_atom": 3.2, "centre_eV": -2.48, "lower_mark_eV": -4.4, "upper_mark_eV": -0.3}}, "states_at_the_fermi_level_per_eV_per_atom": 0.56, "mean_states_per_eV_per_atom_in_ranges_from_the_fermi_level": {"−1.5 to 0 eV": 0.47, "−0.3 to 0 eV": 0.53, "0 to 0.3 eV": 0.51, "0 to 1.5 eV": 0.44}, "shares_at_the_fermi_level_percent": {"Sn 5p": 41, "Pd 4d": 20, "Sr 4d": 19, "Ca 3d": 7, "Sn 5s": 2, "the rest": 11}, "states_at_the_fermi_level_per_eV_per_atom_of_its_element": {"Sr 4d": 0.55, "Ca 3d": 0.38, "Pd 4d": 0.28, "Sn 5s": 0.043, "Sn 5p": 0.77}}, "structure": {"cell": {"a": 4.655, "c": 11.114}, "sites": [["Sr", "2g", 0, 0.5, 0.2699], ["Ca", "1a", 0, 0, 0], ["Pd", "1c", 0.5, 0.5, 0.5], ["Pd", "1d", 0, 0, 0.5], ["Pd", "2g", 0, 0.5, 0.8567], ["Sn", "1b", 0.5, 0.5, 0], ["Sn", "2g", 0, 0.5, 0.6192]], "relaxed_in": "r²SCAN", "starting_structure": "a calculated one from the Alexandria database"}, "ground_state": {"method": "r²SCAN", "program": "our DFT code", "energy_above_hull_meV_per_atom": 28, "magnetic_order": "none"}, "notes_on_the_results": {"notes": ["Within 1.5 eV of the Fermi level the density of states, per eV and atom and averaged over about 0.1 eV, is highest (0.60) at −0.70 eV. Within 1.5 eV of the Fermi level it is lowest (0.25) at −1.40 eV."]}, "run_times": {"this_property": ["Our DFT code, r²SCAN single point with density of states, 2 runs (10 atoms, 256 k-points, 1,176-point k-mesh for the density of states): 37 to 43 s each on 16 vCPUs (AMD EPYC).", "Of these, the runs added for the analysis of the shells (methods run: r²SCAN) used 11 vCPU-minutes.", "Of these, the runs added for the analysis of the Fermi level (methods run: r²SCAN) used 9.9 vCPU-minutes.", "A calculation may also rest on runs that weren't added for it."]}}